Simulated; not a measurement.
{"step": "AlH(CH3)2* → Al(CH3)2* + H*", "covered_by": "Cu*, 32 in the cell, or 21.9 a nm²", "face": "θ-CuAl₂(001)", "about": "Part of a network of reactions for the thermal atomic layer deposition of CuAl2 on itself. The slab was cut from the crystal at rev-vdW-DF2's lattice (a = 6.044, c = 4.870 Å), and is 7.1 Å thick, with its lowest 55% of atoms held and Al outermost. In rev-vdW-DF2 it had the lowest surface energy of 29 endings of 9 low-index faces that aren't polar, each in its smallest cell, at chemical potentials midway between those of the film's equilibria with its two neighbouring solids. In rev-vdW-DF2's tests of this slab with Cl, CO and an adatom, a finer k-mesh than the energies' moved an energy of adsorption by up to 0.07 eV (5.8%), a wider cell (where the site was the same) by 0.02 eV (1.8%), and more held layers by 0.10 eV (8.0%), where the percentages are of those energies' mean size. The film is taken to be this form of the crystal, though it may grow in another, or be amorphous.", "method": "Plane-wave PAW DFT in our DFT code. rev-vdW-DF2 made the structures and vibrations, from starts that learned potentials proposed, and r²SCAN+rVV10, optB88-vdW and RPBE are single points on those structures. optB88-vdW is close kin to rev-vdW-DF2, so their agreement shows little. RPBE has no dispersion, so it binds large fragments too weakly, to the slab and to each other. A star marks what is adsorbed. Energies are electronic, with no zero-point energy unless they say so. PET-MAD ran with D3 dispersion. The slab is Al64Cu24, with its lowest 48 atoms held, in a cell of 1.46 nm² by 27.5 Å, with a dipole correction. Its k-mesh is 3×3 for structures and 3×3 for energies, which are extrapolated from a Gaussian smearing of 0.2 eV. Each energy had a search for lower electronic states. rev-vdW-DF2's also tested for a magnet, and the other methods have spin only where it found one. In a bond or a structure the slab's atoms are marked (s) and the layer's (l), and z is from the slab's highest atom under the layer alone. Atoms count as bonded within 1.22 times the sum of their covalent radii plus 0.1 Å, and hollows of different stacking aren't told apart. Wavenumbers are with the slab held still, so by the reduced mass the stretch of a bond to one of its atoms is too low, by up to about half where that atom is much the lighter. The layer is held still too, so the stretch of a heavy atom's bond to one of its light atoms can be several times too low. The layer serves as the surface. Its atoms stay near their places in the lowest arrangement found in which all touch the slab, and none of the slab's moves by over about 1.8 Å. Each energy is taken against that layer alone. Whatever the equation names is added to the whole layer. Whether such a layer would form, or last at a process's temperature, isn't tested here. Each reactant and product is at its lowest found, in a cell of its own with the whole layer.", "the_layer_alone_in_rev-vdW-DF2": {"copies_by_their_bonds": {"Cu to 2 Al": 9, "Cu to 4 Al and 1 Cu": 8, "Cu to 1 Al": 6, "Cu to 3 Al": 5, "Cu to 7 Al and 1 Cu": 2, "Cu to 6 Al and 1 Cu": 1, "Cu to 6 Al and 2 Cu": 1}, "contacts_of_bonding_length_between_copies": {"Cu–Cu": 73}, "it_rebuilds_the_face": "It moves atoms of the slab by up to about 1.6 Å."}, "search": "The learned potential PET-MAD began 18 scans and 40 guesses with the bonds half made, and refined the lowest. DFT tried 3 of its lowest paths, and a lower one may exist. Moves between sites are taken to be faster than the step.", "known_errors": ["Against 15 barriers of small molecules on Ru, Rh, Ir and NiAl, derived from measurements (three are those of functionals that match molecular beams, one of them RPBE), the mean absolute error was 0.41 eV (46% of the mean size) in rev-vdW-DF2, 0.50 (55%) in r²SCAN+rVV10, 0.35 (39%) in optB88-vdW and 0.16 (18%) in RPBE. On average rev-vdW-DF2 put the 7 from the gas 0.56 eV (77%) too low, the 5 splittings on the surface 0.29 eV (31%) too low and the 3 recombinations 0.28 eV (22%) too high. In rev-vdW-DF2, 29 differences between them of over 0.2 eV (0.87 on average) were 58% off, and 86% had the right sign. So rev-vdW-DF2 missed our pass mark (0.2 eV and 25%, with differences under 50% off and 85% right in sign). RPBE met it. Trends between faces are barely tested. No measured case had a halogen, a precursor or a large ligand, or was on Mo or a silicide.", "In all 26 whole reactions that were checked against tabulated enthalpies (of metal halides, carbonyls and RuO₄), all four methods put the way from the gaseous precursor to the film too far uphill, by a mean 1.6 to 1.9 eV a molecule (47% to 57% of the mean size). Their spread doesn't show this error, and how it's shared among the steps is unknown.", "That check is of clean faces. Among spectators only two values were checked, water's binding among O on Ru and CO's barrier to burning among O on Rh (with 0.44 of a layer, against the measured 0.5), and the mean absolute error was 0.18 eV (20% of the mean size) in rev-vdW-DF2, 0.33 (37%) in r²SCAN+rVV10, 0.18 (21%) in optB88-vdW and 0.27 (30%) in RPBE. These are too few for a pass.", "A lower arrangement may exist. A fragment that is no step's reactant has seldom had such a start.", "Of 161 random states and tops on covered faces, a search twice as long from another seed found one lower by over 0.1 eV for 29 (18%), by 1.12 eV at most, and only a higher one for 25. It found one for 1 of the 2 that had none.", "In 14 random cases with no spin in the narrower cells, VASP's r²SCAN+rVV10 gave the saddles' heights over their two ends within 0.008 eV of this program's on average (1.0% of their mean size), and 0.04 eV at worst."], "outcome": "The top is a saddle that was converged on DFT's forces, with a negative curvature along its mode. DFT relaxations from its two sides gave the structures before and after it. Those could stop at 0.05 eV/Å, so either may be a shelf and no true minimum.", "top_above_the_reactants_eV": {"covered": {"rev-vdW-DF2": 0.38, "r²SCAN+rVV10": 0.09, "optB88-vdW": 0.52, "RPBE": 0.86, "range": "0.77 eV, 166% of their mean size (0.43 eV without RPBE)"}, "clean": {"rev-vdW-DF2": 0.45, "r²SCAN+rVV10": 0.61, "optB88-vdW": 0.43, "RPBE": 0.4}}, "top_above_the_free_molecule_eV": {"covered": {"rev-vdW-DF2": -2.01, "r²SCAN+rVV10": -2.92, "optB88-vdW": -1.77, "RPBE": -0.63, "range": "2.29 eV, 125% of their mean size (1.15 eV without RPBE)", "signs": "agree"}, "clean": {"rev-vdW-DF2": -1.08, "r²SCAN+rVV10": -1.1, "optB88-vdW": -1.13, "RPBE": -0.57}}, "top_above_the_products_eV": {"clean": {"rev-vdW-DF2": 0.02, "r²SCAN+rVV10": 0.18, "optB88-vdW": -0.04, "RPBE": -0.1}}, "reaction_energy_eV": {"clean": {"rev-vdW-DF2": 0.43, "r²SCAN+rVV10": 0.43, "optB88-vdW": 0.48, "RPBE": 0.51}}, "rise_of_the_top_from_the_clean_face_eV": {"rev-vdW-DF2": -0.92, "r²SCAN+rVV10": -1.82, "optB88-vdW": -0.63, "RPBE": -0.06, "signs": "agree"}, "rates": {"about": "By transition-state theory, at kT/h over the highest in free energy of the top and the two sides, with no tunnelling, diffusion or count of equivalent paths. Where two fragments meet, a constant is per site, and is to be multiplied by both coverages. The adsorbate's atoms vibrate harmonically on a rigid slab, with imaginary modes and those under 50 cm⁻¹ raised to that, which understates the entropy of what is loosely bound. They leave out the layer's own vibrations and the entropy of its arrangements.", "°C": [200, 300, 400], "from_the_gas": {"about": "Of an ideal gas that is trapped at every collision, and then either leaves or takes this step, on 15 sites a nm².", "collisions_per_site_and_s_at_10_Pa": [11000.0, 9600.0, 8900.0], "log10_chance_per_collision": {"rev-vdW-DF2": [0.0, 0.0, 0.0], "r²SCAN+rVV10": [0.0, 0.0, 0.0], "optB88-vdW": [0.0, 0.0, 0.0], "RPBE": [-2.5, -2.8, -3.0], "range": [2.5, 2.8, 3.0], "range_without_RPBE": [0.0, 0.0, 0.0]}}}, "in_rev-vdW-DF2": {"apart": {"AlH(CH3)2*": "Al to 5 Cu; C to 1 Cu (×2); H to 1 Cu", "Al(CH3)2*": "Al to 5 Cu; C to 1 Cu", "H*": "H to 3 Cu"}, "along_the_path": {"before": {"eV_against_the_top_on_the_structures_mesh": -0.06, "parting_Al1–H10_Å": 1.79, "bonded": "Al to 4 Cu; C to 1 Cu; H to 1 Cu"}, "top": {"eV_against_the_top_on_the_structures_mesh": 0.0, "parting_Al1–H10_Å": 1.9, "bonded": "Al to 5 Cu; C to 1 Cu; H to 1 Cu"}, "after": {"eV_against_the_top_on_the_structures_mesh": -0.35, "parting_Al1–H10_Å": 3.03, "bonded": "Al to 5 Cu; C to 1 Cu; H to 3 Cu"}}, "at_the_top": {"bonds_to_the_slab_Å": {"Al1–Cu(l)": [2.46, 2.6, 2.65, 2.66, 2.95], "C6–Cu(l)": [2.13], "H10–Cu(l)": [1.6]}, "own_bonds_Å": {"Al1–C2": 1.98, "Al1–C6": 2.1, "Al1–H10": 1.9}, "bader_charge_e": 0.25, "bader_charges_e": {"Al1": 2.02, "C2": -0.69, "C6": -0.67}, "work_function_eV": {"the_layer_alone": 4.74, "with_it": 4.56}, "wavenumbers_cm-1": "154i 74 84 107 139 156 173 205 230 306 453 525 597 624 642 688 786 1164 1180 1363 1385 1390 1397 1473 2864 2915 2945 2990 2996 3019", "structure_Å": "Al1 0.00 0.00 3.48; C2 0.11 -1.52 4.74; H3 -0.89 -1.97 4.87; H4 0.46 -1.16 5.73; H5 0.80 -2.32 4.43; C6 -0.75 1.58 4.64; H7 -1.33 2.53 4.53; H8 -1.23 1.03 5.47; H9 0.25 1.92 4.95; H10 1.86 0.36 3.33; Cu(l) 1.31 -1.47 1.78; Cu(l) -1.70 1.61 2.73; Cu(l) -2.42 -0.66 1.94; Cu(l) -0.31 0.12 0.84; Cu(l) 1.84 1.07 1.90"}}, "notes": ["Where a top lies below the reactants or the products, the barrier is only the rise to the higher of those."], "doubts": ["Some of these results are doubtful; see the notes after them."], "notes_on_the_results": {"doubts": ["AlH(CH3)2* moves distant atoms of the slab or the layer by up to 1.26 Å, so its energy may include a change of the face itself.", "On PET-MAD 46 of 112 starts of AlH(CH3)2* broke up, so it may split as it lands. Its state is only the lowest that stayed whole.", "Al(CH3)2* moves distant atoms of the slab or the layer by up to 1.44 Å, so its energy may include a change of the face itself.", "In rev-vdW-DF2 2 of 5 starts of Al(CH3)2* didn't stay as they were. The lowest of those moved an atom of the surface by 1.7 Å, 0.29 eV below the given state, which may be short-lived.", "H* moves distant atoms of the slab or the layer by up to 0.99 Å, so its energy may include a change of the face itself.", "In rev-vdW-DF2 1 of 5 starts of H* didn't stay as they were. The lowest of those moved an atom of the surface by 1.9 Å, 0.43 eV below the given state, which may be short-lived.", "The top moves distant atoms of the slab or the layer by up to 0.93 Å, so its energy may include a change of the face itself.", "The top is taken against the reactant's rearranged layer too.", "The layer itself may not last. In rev-vdW-DF2 a structure of it in which one of the slab's atoms left its site lay 0.98 eV lower, and was set aside."]}, "run_times": ["a search for a fragment's layers with the learned potential PET-MAD (123 atoms): 3,510 s on 16 vCPUs (AMD EPYC).", "anneals by molecular dynamics, and relaxations with a learned potential, and not DFT (120 atoms): 101 s on one shared H100.", "relaxations with a learned potential, and not DFT (120 atoms): 2 s on one shared H100.", "rev-vdW-DF2 relaxation of a slab in our DFT code, 4 runs (120 atoms): 137 to 275 s each on 32 vCPUs (AMD EPYC).", "rev-vdW-DF2 single point on a slab in our DFT code, with a search for lower electronic states, 6 runs (120 to 130 atoms): 61 to 659 s each on 16 vCPUs (AMD EPYC, Intel Xeon).", "a search for a fragment's poses with the learned potential PET-MAD (130 atoms): 1,524 s on 16 vCPUs (AMD EPYC).", "a search for a step's saddles with the learned potential PET-MAD (130 atoms): 1,374 s on 16 vCPUs (AMD EPYC).", "rev-vdW-DF2 search for a saddle and its ends in our DFT code, with the learned potential PET-MAD choosing the steps (130 atoms): 3,464 s on 32 vCPUs (Intel Xeon).", "r²SCAN+rVV10 single point on a slab in our DFT code, with a search for lower electronic states, 3 runs (120 to 130 atoms): 253 to 610 s each on 16 vCPUs (AMD EPYC, Intel Xeon).", "optB88-vdW single point on a slab in our DFT code, with a search for lower electronic states, 3 runs (120 to 130 atoms): 73 to 97 s each on 16 vCPUs (AMD EPYC).", "RPBE single point on a slab in our DFT code, with a search for lower electronic states, 3 runs (120 to 130 atoms): 119 to 175 s each on 16 vCPUs (AMD EPYC, Intel Xeon).", "rev-vdW-DF2 force constants of an adsorbate by finite differences in our DFT code, 2 runs (130 atoms): 1,265 to 4,014 s each on 16 vCPUs (AMD EPYC, Intel Xeon).", "rev-vdW-DF2 relaxation of a slab in our DFT code (120 atoms): 302 s on 16 vCPUs (AMD EPYC)."]}